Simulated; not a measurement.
{"formula": "Ti3Ir2Zn2", "space_group": "Cmmm", "property": "Bader charges", "method": {"name": "r²SCAN, with Bader's analysis of the density", "program": "our DFT code", "known_error": "In our tests on over 100 crystals, our DFT code's and VASP's mean charges of an element differed by 0.01 e in the median, and by about 0.3 e at most, in perchlorates, where our DFT code's match a calculation with all the electrons."}, "notes": ["A Bader charge is not an oxidation state: in a salt it's usually smaller, and in an alloy it also counts how the atoms share the space.", "Our own script averages the atoms' charges, and gives any maximum of the density on a bond between two like atoms of a non-metal or metalloid to those atoms.", "Electrons between the atoms, as in an electride, count as an atom's unless the density has a maximum there.", "The values leave out spin–orbit coupling.", "The remaining notes are on the crystal's structure and ground state.", "r²SCAN can give a metal moments that are too large, or that the real one lacks, and can choose the wrong order."], "structure": {"cell": {"a": 3.845, "b": 18.792, "c": 2.881}, "sites": [["Ti", "2a", 0, 0, 0], ["Ti", "4i", 0, 0.1438, 0], ["Ir", "4j", 0, 0.4247, 0.5], ["Zn", "4j", 0, 0.286, 0.5]], "relaxed_in": "r²SCAN", "starting_structure": "a calculated one from the Alexandria database"}, "values": {"mean_charges_e": {"Ti": 1.38, "Ir": -1.62, "Zn": -0.45}, "mean_basin_volumes_Å3": {"Ti": 10.0, "Ir": 21.6, "Zn": 15.5}}, "ground_state": {"method": "r²SCAN", "program": "our DFT code", "energy_above_hull_meV_per_atom": 96, "magnetic_order": "antiferromagnetic"}, "run_times": {"this_property": ["Our DFT code, r²SCAN single point with Bader charges (14 atoms, 480 k-points, spin-polarised): 1.8 min on 16 vCPUs (Intel Xeon)."]}}